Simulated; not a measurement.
{"formula": "CsNbCl6", "space_group": "C2/c", "property": "electric field gradients and quadrupole couplings", "method": {"name": "r²SCAN+rVV10", "program": "dft", "known_error": "In our tests on 74 crystals, 83 quadrupole couplings of various elements lay typically 10% from the measured ones, and within 25% four times in five, though small ones can be far off."}, "notes": ["The gradients are for atoms at rest. Vzz is the tensor's principal value of largest size. A coupling is the size of eQVzz/h, for the isotope's tabulated quadrupole moment Q (Stone, IAEA, INDC(NDS)-0833, 2021). A site's number counts its element's sites in the structure's order.", "The remaining notes are on the crystal's structure and ground state.", "The gap of a halide in r²SCAN+rVV10 is typically 25 to 35% too narrow, by our tests."], "structure": {"cell": {"a": 12.072, "b": 6.224, "c": 12.191, "beta": 101.36}, "sites": [["Cs", "4e", 0, 0.1054, 0.25], ["Nb", "4c", 0.25, 0.25, 0], ["Cl", "8f", 0.0794, 0.3947, 0.8971], ["Cl", "8f", 0.1508, 0.0597, 0.538], ["Cl", "8f", 0.2147, 0.4159, 0.1645]], "relaxed_in": "r²SCAN+rVV10", "starting_structure": "a calculated one from the Materials Project"}, "values": {"sites": {"Cs": {"Vzz_1e21_V_per_m2": -0.61, "asymmetry": 0.78, "isotope": "133Cs", "quadrupole_coupling_size_MHz": 0.051, "highest_NQR_line_MHz": 0.01}, "Nb": {"Vzz_1e21_V_per_m2": -0.4, "asymmetry": 0.34, "isotope": "93Nb", "quadrupole_coupling_size_MHz": 3.06, "highest_NQR_line_MHz": 0.506}, "Cl1": {"Vzz_1e21_V_per_m2": 7.81, "asymmetry": 0.11, "Vzz_axis": "towards a neighbouring Nb", "isotope": "35Cl", "quadrupole_coupling_size_MHz": 15.4, "highest_NQR_line_MHz": 7.73}, "Cl2": {"Vzz_1e21_V_per_m2": 7.07, "asymmetry": 0.14, "Vzz_axis": "towards a neighbouring Nb", "isotope": "35Cl", "quadrupole_coupling_size_MHz": 14.0, "highest_NQR_line_MHz": 7.01}, "Cl3": {"Vzz_1e21_V_per_m2": 7.39, "asymmetry": 0.24, "Vzz_axis": "towards a neighbouring Nb", "isotope": "35Cl", "quadrupole_coupling_size_MHz": 14.6, "highest_NQR_line_MHz": 7.37}}}, "ground_state": {"method": "r²SCAN+rVV10", "program": "dft", "energy_above_hull_meV_per_atom": 0, "magnetic_order": "none"}, "notes_on_the_results": {"notes": ["By Löwdin's projections, Cl1's p orbital along the axis of Vzz holds 1.69 electrons, and the two across it 1.81 each on average; Cl2's p orbital along the axis of Vzz holds 1.70 electrons, and the two across it 1.80 each on average; Cl3's p orbital along the axis of Vzz holds 1.70 electrons, and the two across it 1.81 each on average. These counts move charge from anions to cations, so they compare only between sites with like neighbours, and to about 0.03 electron. In our tests an imbalance of under 0.2 electron followed the gradient poorly."]}, "run_times": {"this_property": ["r²SCAN+rVV10 single point with electric field gradients (16 atoms, 100 k-points): 11 s on 16 vCPUs (AMD EPYC).", "r²SCAN+rVV10 single point (16 atoms, 100 k-points): 15 s on 16 vCPUs (AMD EPYC).", "Together these used 6.9 vCPU-minutes."]}}